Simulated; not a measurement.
{"formula": "CeO2", "space_group": "Fm-3m", "property": "a dopant's or impurity's charge states, levels and formation energy", "of": {"defect": "Ge on Ce's site"}, "series": ["Guests on Ce's site in CeO2 (Fm-3m)", "Ge on Ce's site in different crystals"], "results": {"r²SCAN": {"method": {"name": "r²SCAN supercell at one k-point, searched from several starting structures in PBEsol, corrected for its size, and set against HSE06's band edges, with the energies of the states that are stable or nearly so from a larger supercell of 117 atoms", "program": "VASP 6.6.1 for the supercells and the alignment of the band edges, and our DFT code for the host's permittivities, gap in HSE06 and competing phases, with our own scripts for the search, the relaxations and the size correction", "known_error": "As it's run here, against 16 measured levels of s and p elements on a site (12 in Si or Ge), this method was 0.09 eV off on average, or 7% of the gap (34% at worst), where guessing mid-gap is 31% off. That passed our mark. It gave no value for 2 more. The tests of the method as it's run here weren't blind: the calculation, and our rules for which values count, were refined after results on those cases had been seen, though nothing was fitted to them. Formation energies were checked only for 8 interstitial 3d metals in Si, and were 0.43 eV (16%) from measured ones on average, and mostly too low.", "formation_energies": "They are VASP's, all lowered by 0.10 eV, which is our DFT code's difference from it on single points at a charge of 0, each with its own elements. That is because VASP's PAW files here are lighter. At a charge of +4 the shifted energy still lies about 0.16 eV above our DFT code's."}, "values": {"host_band_gap_in_HSE06_eV": 3.63, "stable_charges": [4, 3, 2, 0], "further_charges_may_be_stable": true, "transition_levels": [{"charges": "+4/+3", "above_valence_band_eV": 0.59, "below_conduction_band_eV": 3.04}, {"charges": "+3/+2", "above_valence_band_eV": 0.84, "below_conduction_band_eV": 2.79}, {"charges": "+2/0", "above_valence_band_eV": 1.23, "below_conduction_band_eV": 2.4}], "formation_energy_with_fermi_level_at_valence_band_top_eV": {"+4": -1.93, "+3": -1.35, "+2": -0.51, "+1": 1.25, "0": 1.95}, "formation_energy_with_fermi_level_in_mid_gap_eV": 1.95, "growth_for_these_energies": {"favours_the_defect": "most", "chemical_potentials_from_elements_at_0_K_eV": {"Ge": -3.25, "Ce": -8.97}, "in_equilibrium_with": ["solid GeO₂ from the Materials Project"]}, "unpaired_electrons": {"+4": 0, "+3": 1, "+2": 0, "0": 0}}, "bader_charges": {"method": "Bader's partition of r²SCAN's density in our DFT code, on VASP's structures and spins, in units of e. They are usually much smaller than formal charges.", "by_the_cell's_charge": {"+4": {"guest": 2.46, "atom_that_it_replaces": 2.41, "nearest_neighbours": [{"element": "O", "count": 5, "mean_charge": -1.13, "in_the_perfect_crystal": -1.2}]}, "+3": {"guest": 2.47, "atom_that_it_replaces": 2.41, "nearest_neighbours": [{"element": "O", "count": 5, "mean_charge": -1.07, "in_the_perfect_crystal": -1.2}]}, "+2": {"guest": 2.47, "atom_that_it_replaces": 2.41, "nearest_neighbours": [{"element": "O", "count": 5, "mean_charge": -1.12, "in_the_perfect_crystal": -1.2}]}, "0": {"guest": 2.42, "atom_that_it_replaces": 2.41, "nearest_neighbours": [{"element": "O", "count": 4, "mean_charge": -1.27, "in_the_perfect_crystal": -1.2}]}, "−2": {"guest": 1.47, "atom_that_it_replaces": 2.41, "nearest_neighbours": [{"element": "O", "count": 4, "mean_charge": -1.23, "in_the_perfect_crystal": -1.2}]}}}, "second_code": {"method": "Our DFT code repeated the stable states in r²SCAN as single points on VASP's structures and spins, with its own PAW files and its own energies of the elements. It then searched each for a lower electronic state, with the spin free and the atoms held. The structures, the band edges, any change in a larger supercell and any hydrogen-like estimate are taken from the first calculation, so those aren't checked.", "levels_above_valence_band": {"(+4/+3)": {"VASP_eV": 0.59, "dft_eV": 0.59, "difference_as_percent_of_the_gap": 0.2}, "(+3/+2)": {"VASP_eV": 0.84, "dft_eV": 0.94, "difference_as_percent_of_the_gap": 2.9}, "(+2/0)": {"VASP_eV": 1.23, "dft_eV": 1.26, "difference_as_percent_of_the_gap": 0.7}}, "formation_energy_from_the_elements_in_mid_gap": {"VASP_eV": 7.77, "dft_eV": 7.67, "difference_as_percent": -1.2}, "search_by_charge": {"+4": "It found no state more than 0.05 eV lower.", "+3": "It found no state more than 0.05 eV lower.", "+2": "It found no state more than 0.05 eV lower.", "0": "It found no state more than 0.05 eV lower.", "−2": "It found no state more than 0.05 eV lower."}}, "g0w0": {"method": "Our DFT code ran G₀W₀ from r²SCAN, without spin–orbit coupling, on the host's own cell, with a k-mesh of 4×4×4, and on the defect's closed shells, with the supercell's 60 sites and one k-point. A closed shell's quasiparticle gives the level with the atoms held, and our own code corrects that for the cell's size, taking its charge as a point. VASP's energy of the relaxation that follows is added where an electron leaves, and subtracted where one arrives. A level that takes several electrons at once is the mean of its steps. These levels weren't converged in the cell's size or checked against measurements, and a d or f level can depend strongly on the functional from which G₀W₀ starts.", "host's_gap_eV": 3.35, "levels": {"(+3/+2)": {"r²SCAN's_level_as_percent_of_HSE06's_gap": 23, "G₀W₀'s_level_above_its_valence_band_eV": 0.5, "as_percent_of_its_gap": 15, "steps": [{"from_charge": 2, "to_charge": 3, "G₀W₀'s_level_with_the_atoms_held_eV": -0.09, "change_in_a_larger_supercell_eV": -0.08}]}}}}, "HSE06": {"method": {"name": "HSE06 supercell at one k-point, with the atoms relaxed from where r²SCAN left them after a search in PBEsol, and corrected for its size, with r²SCAN's changes of energy in a larger supercell of 117 atoms", "program": "Our DFT code, after the semilocal runs in VASP 6.6.1, with our own scripts for the search, the relaxations and the size correction", "known_error": "As it's run here, against 18 measured levels of s and p elements on a site (13 in Si or Ge), this method was 0.08 eV off on average, or 9% of the gap (36% at worst), and mostly too high, where guessing mid-gap is 32% off. That passed our mark. The tests of the method as it's run here weren't blind: the calculation, and our rules for which values count, were refined after results on those cases had been seen, though nothing was fitted to them."}, "values": {"host_band_gap_eV": 3.63, "stable_charges": null, "transition_levels": [{"charges": "+3/+2", "above_valence_band_eV": 1.2, "below_conduction_band_eV": 2.43}, {"charges": "+2/0", "above_valence_band_eV": 1.46, "below_conduction_band_eV": 2.17}, {"charges": "0/-2", "above_valence_band_eV": null, "below_conduction_band_eV": null}], "capture_of_a_carrier": {"charge_before": 3, "captures": "electron", "zero_phonon_line_eV": 2.43, "relaxation_energy_eV": 1.2, "mean_phonon_energy_meV": 84, "huang_rhys_factor": 14.3, "classical_barrier_to_nonradiative_capture_eV": 0.32, "emission_peak_if_radiative_eV": 1.23, "emission_width_at_300_K_eV": 0.78}}}, "DD-RSH-CAM": {"method": {"name": "DD-RSH-CAM supercell at one k-point, with the atoms relaxed from where r²SCAN left them after a search in PBEsol, and corrected for its size, with r²SCAN's changes of energy in a larger supercell of 117 atoms", "program": "Our DFT code, after the semilocal runs in VASP 6.6.1, with our own scripts for the search, the relaxations and the size correction", "known_error": "As it's run here, against 16 measured levels of s and p elements on a site (13 in Si or Ge), this method was 0.10 eV off on average, or 10% of the gap (42% at worst), and mostly too high, where guessing mid-gap is 31% off. That passed our mark. It gave no value for 2 more. The tests of the method as it's run here weren't blind: the calculation, and our rules for which values count, were refined after results on those cases had been seen, though nothing was fitted to them."}, "values": {"host_band_gap_eV": 5.13, "stable_charges": null, "transition_levels": [{"charges": "+3/+2", "above_valence_band_eV": 1.67, "below_conduction_band_eV": 3.47}, {"charges": "+2/0", "above_valence_band_eV": 1.8, "below_conduction_band_eV": 3.33}, {"charges": "0/-2", "above_valence_band_eV": null, "below_conduction_band_eV": null}], "capture_of_a_carrier": {"charge_before": 3, "captures": "electron", "zero_phonon_line_eV": 3.47, "relaxation_energy_eV": 1.48, "mean_phonon_energy_meV": 93, "huang_rhys_factor": null, "emission_peak_if_radiative_eV": 1.99, "emission_width_at_300_K_eV": 0.9}}}}, "formation_energy_from_the_elements_in_mid_gap": {"about": "The guest comes from its element at 0 K, and any atom that it replaces returns to its own, so no compound limits their chemical potentials. The Fermi level is in the middle of HSE06's gap, and each method has its own lowest charge there. The elements have r²SCAN's structures and magnetic orders in each method, but for weak moments and moves worth under 0.05 eV, and any change that r²SCAN found in a larger supercell is added in each. Unless it's noted otherwise, the r²SCAN and rev-vdW-DF2 values are VASP's, shifted by our DFT code's difference from it on single points in r²SCAN. The HSE06 value comes from the same code and supercells as its levels, with no dispersion forces. The rev-vdW-DF2 value comes from single points in VASP on r²SCAN's structures and spins, at each charge within 0.5 eV of the lowest in r²SCAN. HSE06's and rev-vdW-DF2's formation energies haven't been checked against measurements.", "r²SCAN": {"program": "VASP, shifted towards our DFT code", "charge": 0, "energy_eV": 7.67}, "HSE06": {"no_value": "It isn't settled in this method."}, "rev-vdW-DF2": {"program": "VASP, shifted towards our DFT code", "charge": 0, "energy_eV": 7.47}, "agreement": {"on_the_sign": "they agree", "spread_eV": 0.2, "spread_as_percent_of_the_mean_size": 3}}, "explaining_quantities": {"about": "These are for the first supercell, and the charges that came out stable, except those whose energy is only an estimate. Each functional relaxes from the last one's structure, and stops once it's predicted to gain under 8 meV more (16 in r²SCAN, after its first step), so distances may be a few hundredths of an Å off its own minimum, or still the last one's. One k-point can split bonds that should be equal, by as much as 6% for a soft centre in a narrow gap, and so a splitting of that size doesn't show a real distortion. A guest's move off its site may be false too. Orbitals are Kohn–Sham ones at the supercell's one k-point, which misses the band edges, and count from that functional's own valence-band top with no correction for the cell's charge, so they aren't transition levels. The nearest atoms needn't all be bonded.", "host_band_edges_on_r²SCAN's_structure_with_the_mean_potentials_aligned": {"r²SCAN": {"valence_band_top_eV": 0.0, "conduction_band_bottom_eV": 2.16}, "HSE06": {"valence_band_top_eV": -0.56, "conduction_band_bottom_eV": 3.07}}, "host_static_permittivity_in_r²SCAN_principal_values": [28.2, 28.2, 28.2], "r²SCAN": {"moments_and_shares": "within VASP's atomic spheres", "nearest_atoms_of_the_replaced_atom_Å": {"O": [2.35, 2.35, 2.35, 2.35, 2.35, 2.35, 2.35, 2.35]}, "by_charge": {"+4": {"nearest_atoms_Å": {"O": [1.86, 1.87, 1.88, 1.88, 1.88, 2.67, 3.2], "Ce": [3.36]}, "guest_off_its_site_Å": 0.75, "largest_move_of_a_host_atom_Å": 1.59, "the_cell's_moment_μB": 0, "highest_filled_orbital": {"eV": 0.25, "percent_on_the_guest": 0}, "lowest_empty_orbital": {"eV": 2.16, "percent_on_the_guest": 0}}, "+3": {"nearest_atoms_Å": {"O": [1.8, 1.83, 1.83, 1.87, 2.07, 2.59, 2.93, 2.95]}, "guest_off_its_site_Å": 0.74, "largest_move_of_a_host_atom_Å": 1.21, "the_cell's_moment_μB": 1, "moment_on_the_guest_μB": -0.01, "highest_filled_orbital": {"eV": -0.03, "percent_on_the_guest": 0}, "lowest_empty_orbital": {"eV": 0.9, "percent_on_the_guest": 0}}, "+2": {"nearest_atoms_Å": {"O": [1.82, 1.86, 1.86, 1.92, 1.96, 2.56, 2.95, 2.96]}, "guest_off_its_site_Å": 0.61, "largest_move_of_a_host_atom_Å": 1.29, "the_cell's_moment_μB": 0, "highest_filled_orbital": {"eV": 0.32, "percent_on_the_guest": 0}, "lowest_empty_orbital": {"eV": 2.2, "percent_on_the_guest": 0}}, "0": {"nearest_atoms_Å": {"O": [1.84, 1.84, 1.84, 1.84, 2.75, 2.75, 2.75, 2.75]}, "guest_off_its_site_Å": 0.0, "largest_move_of_a_host_atom_Å": 0.52, "the_cell's_moment_μB": 0, "highest_filled_orbital": {"eV": -0.03, "percent_on_the_guest": 0}, "lowest_empty_orbital": {"eV": 2.2, "percent_on_the_guest": 0}}, "-2": {"is_settled": false, "no_atom_moved_in_this_functional": true, "nearest_atoms_Å": {"O": [2.12, 2.13, 2.14, 2.15, 2.78, 2.78, 2.8, 2.8]}, "guest_off_its_site_Å": 0.4, "largest_move_of_a_host_atom_Å": 0.19, "the_cell's_moment_μB": 0, "highest_filled_orbital": {"eV": 1.28, "percent_on_the_guest": 32}, "lowest_empty_orbital": {"eV": 2.26, "percent_on_the_guest": 0}}}}, "HSE06": {"moments_and_shares": "Hirshfeld's and Voronoi's, in our DFT code", "nearest_atoms_of_the_replaced_atom_Å": {"O": [2.35, 2.35, 2.35, 2.35, 2.35, 2.35, 2.35, 2.35]}, "by_charge": {"+4": {"is_settled": false, "nearest_atoms_Å": {"O": [1.85, 1.86, 1.86, 1.87, 1.87, 2.67, 3.28], "Ce": [3.36]}, "guest_off_its_site_Å": 0.77, "largest_move_of_a_host_atom_Å": 1.54, "the_cell's_moment_μB": 0, "highest_filled_orbital": {"eV": 0.33, "percent_on_the_guest": 1}, "lowest_empty_orbital": {"eV": 3.73, "percent_on_the_guest": 0}}, "+3": {"is_settled": false, "nearest_atoms_Å": {"O": [1.78, 1.81, 1.81, 1.86, 2.11, 2.64, 3.05, 3.06]}, "guest_off_its_site_Å": 0.8, "largest_move_of_a_host_atom_Å": 1.24, "the_cell's_moment_μB": 1, "moment_on_the_guest_μB": 0.01, "highest_filled_orbital": {"eV": -0.03, "percent_on_the_guest": 0}, "lowest_empty_orbital": {"eV": 2.69, "percent_on_the_guest": 0}}, "+2": {"is_settled": false, "nearest_atoms_Å": {"O": [1.79, 1.83, 1.83, 1.94, 1.96, 2.58, 3.03, 3.04]}, "guest_off_its_site_Å": 0.63, "largest_move_of_a_host_atom_Å": 1.33, "the_cell's_moment_μB": 0, "highest_filled_orbital": {"eV": 0.35, "percent_on_the_guest": 0}, "lowest_empty_orbital": {"eV": 3.74, "percent_on_the_guest": 0}}, "0": {"is_settled": false, "nearest_atoms_Å": {"O": [1.82, 1.81, 1.82, 1.81, 2.82, 2.82, 2.82, 2.82]}, "guest_off_its_site_Å": 0.0, "largest_move_of_a_host_atom_Å": 0.54, "the_cell's_moment_μB": 0, "highest_filled_orbital": {"eV": -0.12, "percent_on_the_guest": 0}, "lowest_empty_orbital": {"eV": 3.72, "percent_on_the_guest": 0}}, "-2": {"is_settled": false, "nearest_atoms_Å": {"O": [2.14, 2.14, 2.16, 2.16, 2.83, 2.83, 2.85, 2.85]}, "guest_off_its_site_Å": 0.42, "largest_move_of_a_host_atom_Å": 0.22, "the_cell's_moment_μB": 0, "highest_filled_orbital": {"eV": 1.53, "percent_on_the_guest": 35}, "lowest_empty_orbital": {"eV": 3.72, "percent_on_the_guest": 0}}}}, "DD-RSH-CAM": {"moments_and_shares": "Hirshfeld's and Voronoi's, in our DFT code", "nearest_atoms_of_the_replaced_atom_Å": {"O": [2.35, 2.35, 2.35, 2.35, 2.35, 2.35, 2.35, 2.35]}, "by_charge": {"+4": {"is_settled": false, "nearest_atoms_Å": {"O": [1.83, 1.85, 1.85, 1.86, 1.87, 2.68, 3.32], "Ce": [3.35]}, "guest_off_its_site_Å": 0.77, "largest_move_of_a_host_atom_Å": 1.49, "the_cell's_moment_μB": 0, "highest_filled_orbital": {"eV": 0.36, "percent_on_the_guest": 1}, "lowest_empty_orbital": {"eV": 5.24, "percent_on_the_guest": 0}}, "+3": {"is_settled": false, "nearest_atoms_Å": {"O": [1.77, 1.79, 1.79, 1.85, 2.12, 2.66, 3.11, 3.11]}, "guest_off_its_site_Å": 0.82, "largest_move_of_a_host_atom_Å": 1.28, "the_cell's_moment_μB": 1, "moment_on_the_guest_μB": 0.0, "highest_filled_orbital": {"eV": -0.04, "percent_on_the_guest": 0}, "lowest_empty_orbital": {"eV": 3.72, "percent_on_the_guest": 0}}, "+2": {"is_settled": false, "nearest_atoms_Å": {"O": [1.78, 1.81, 1.82, 1.95, 1.96, 2.6, 3.09, 3.09]}, "guest_off_its_site_Å": 0.65, "largest_move_of_a_host_atom_Å": 1.38, "the_cell's_moment_μB": 0, "highest_filled_orbital": {"eV": 0.3, "percent_on_the_guest": 0}, "lowest_empty_orbital": {"eV": 5.24, "percent_on_the_guest": 0}}, "0": {"is_settled": false, "nearest_atoms_Å": {"O": [1.8, 1.8, 1.8, 1.8, 2.85, 2.85, 2.86, 2.86]}, "guest_off_its_site_Å": 0.0, "largest_move_of_a_host_atom_Å": 0.55, "the_cell's_moment_μB": 0, "highest_filled_orbital": {"eV": -0.16, "percent_on_the_guest": 0}, "lowest_empty_orbital": {"eV": 5.22, "percent_on_the_guest": 0}}, "-2": {"is_settled": false, "nearest_atoms_Å": {"O": [2.14, 2.14, 2.16, 2.17, 2.88, 2.88, 2.89, 2.9]}, "guest_off_its_site_Å": 0.44, "largest_move_of_a_host_atom_Å": 0.26, "the_cell's_moment_μB": 0, "highest_filled_orbital": {"eV": 1.73, "percent_on_the_guest": 38}, "lowest_empty_orbital": {"eV": 5.19, "percent_on_the_guest": 0}}}}}, "structure": {"host": {"relaxed_in": "r²SCAN", "relaxed_by": "our DFT code", "cell": {"a": 5.438}, "sites": [["Ce", "4a", 0, 0, 0], ["O", "8c", 0.25, 0.25, 0.25]], "starting_structure": "a measured one from the Crystallography Open Database"}, "defect_in_r²SCAN": {"supercell_vectors_Å": [[-2.719, 5.438, 8.156], [8.156, 5.438, 2.719], [-8.156, 5.438, -2.719]], "the_16_nearest_atoms_from_the_guest_by_charge_Å": {"+4": [["O", -0.32, 1.31, 1.29], ["O", -0.51, 1.28, -1.26], ["O", -0.56, -1.25, -1.29], ["O", 1.79, -0.55, 0.16], ["O", -0.62, -1.25, 1.27], ["O", 2.14, -1.13, -1.14], ["O", 2.29, 1.63, -1.53], ["Ce", -2.04, -2.67, -0.07], ["Ce", -1.99, 0.04, 2.74], ["Ce", -1.95, 2.81, -0.03], ["Ce", -1.95, 0.07, -2.81], ["O", -3.22, 1.44, 1.31], ["O", -3.34, -1.28, 1.3], ["O", -3.25, -1.27, -1.52], ["O", -3.26, 1.42, -1.41], ["Ce", 0.67, -2.66, -2.73]], "+3": [["O", -0.73, -0.71, 1.48], ["O", 1.46, -0.76, -0.8], ["O", -0.78, 1.45, -0.81], ["O", -1.08, -1.1, -1.05], ["O", 1.36, 1.38, 0.72], ["O", 1.77, 1.82, -0.49], ["O", -0.98, 1.98, 1.92], ["O", 1.97, -1.04, 1.94], ["Ce", 0.38, -2.35, -2.32], ["Ce", -2.31, 0.47, -2.36], ["Ce", -2.35, -2.36, 0.44], ["O", -3.65, -0.85, -0.92], ["Ce", -2.27, 0.48, 3.09], ["Ce", -2.25, 3.13, 0.45], ["Ce", 3.12, -2.27, 0.46], ["Ce", 0.5, -2.26, 3.13]], "+2": [["O", -0.77, -0.75, 1.47], ["O", 1.4, -0.89, -0.83], ["O", -0.9, 1.39, -0.84], ["O", -1.13, -1.15, -1.05], ["O", 1.32, 1.33, 0.57], ["O", 1.71, 1.74, -0.8], ["O", -1.14, 1.91, 1.93], ["O", 1.9, -1.19, 1.93], ["Ce", 0.29, -2.43, -2.34], ["Ce", -2.41, 0.34, -2.38], ["Ce", -2.43, -2.43, 0.39], ["Ce", -2.34, 3.01, 0.43], ["Ce", 3.08, 0.33, -2.31], ["Ce", 3.04, -2.39, 0.43], ["Ce", -2.36, 0.38, 3.07], ["Ce", 0.31, 3.1, -2.36]], "0": [["O", -1.06, -1.05, 1.07], ["O", -1.07, 1.04, -1.07], ["O", 1.07, 1.04, 1.07], ["O", 1.07, -1.05, -1.07], ["O", -1.57, 1.61, 1.59], ["O", 1.57, 1.61, -1.59], ["O", 1.59, -1.61, 1.57], ["O", -1.59, -1.61, -1.57], ["Ce", -2.7, 2.71, 0.04], ["Ce", 0.05, -2.71, 2.7], ["Ce", 2.7, 2.71, -0.04], ["Ce", -0.04, -2.71, -2.7], ["Ce", -2.71, 0.05, 2.71], ["Ce", -2.71, -0.05, -2.71], ["Ce", 2.71, 0.05, -2.71], ["Ce", 2.71, -0.05, 2.71]], "-2, not settled": [["O", -0.98, 1.33, -1.34], ["O", -0.98, 1.33, 1.34], ["O", -0.98, -1.35, -1.34], ["O", -0.98, -1.35, 1.35], ["O", 1.86, 1.45, -1.47], ["O", 1.86, 1.45, 1.47], ["O", 1.87, -1.47, -1.47], ["O", 1.86, -1.48, 1.48], ["Ce", -2.32, -0.01, -2.71], ["Ce", -2.32, 2.71, 0.0], ["Ce", -2.31, -0.01, 2.72], ["Ce", -2.32, -2.73, 0.0], ["Ce", 0.42, 2.69, 2.7], ["Ce", 0.44, 2.69, -2.71], ["Ce", 0.42, -2.71, 2.7], ["Ce", 0.43, -2.71, -2.71]]}}}, "notes": {"on all the methods": ["Charges from +4 to −2 were calculated, in a supercell of 60 atoms whose images lie 10.2 Å apart. There, at one mean-value k-point, away from Γ, VASP relaxed 94 defect structures with PBEsol, and then, with r²SCAN, the best at each charge that the defect held. A relaxation stops, often at its first step in the second functional, once it is predicted to gain under 4 meV more in the first or 8 meV in the second (16 after its first step), and that gain is counted. One that runs out of steps may have up to 50 meV left. The size correction (after Kumagai and Oba) uses a static permittivity of 28. Of the structures in PBEsol, 52 began from random distortions, at charges of +4, +3, +2, 0 and −2. Where PBEsol left other forms near the best there, the lowest few were relaxed in r²SCAN too. Last, 13 in PBEsol began from the best structure of a nearby charge. That stage found no clearly lower state that is counted. Since the first supercell's size can decide between close structures, five more of them, at charges of +4, +3, +2 and −2, were relaxed in r²SCAN in a larger one too. For the charge +4 such a structure lies 0.23 eV (6% of HSE06's gap) below the earlier choice there, and 0.03 eV below it in the first supercell. It takes that one's place in both cells. A structure that was replaced didn't go on to the hybrids, in which it could be the lower.", "An electron that might trap itself beside it wasn't sought.", "This Ge has no valence electron left to give once the defect's charge is 0, so at +2 and +4 the further holes are on the host's atoms.", "Only the nearest neighbours are listed, so longer bonds may be left out.", "Every value leaves out spin–orbit coupling, which in r²SCAN narrows the host's gap by 0.07 eV (3%).", "The host was relaxed with its symmetry kept. On a coarser k-mesh that both codes took, VASP's gap with the supercell's PAW files differs from our DFT code's in HSE06 by −0.149 eV (−4.1%), and in DD-RSH-CAM by −0.248 eV (−4.8%). The conduction-band bottom is set by our DFT code's gap, so depths below it from VASP's cells would change by as much against VASP's own.", "DD-RSH-CAM's share of exact exchange comes from the electronic permittivity in r²SCAN, and wasn't made self-consistent. Fitted to the screening in the random-phase approximation on r²SCAN's bands, its inverse range is 1.46 Å⁻¹.", "The search can still miss a lower structure. In 91 settled defects of a random sample, twelve further random starting structures at each charge that they held lowered the least energy at some Fermi level by over 0.1 eV in 11, in r²SCAN's first supercell. The median of those falls was 0.4 eV (17% of the gap), and the largest 1.9 eV. Counting unstable charges too, 27 of 424 states fell by over 0.1 eV. This record's values include no such further random structures.", "To scale any error here, 0.1 eV is 2.8% of this crystal's gap in HSE06. The tests and other runs of ours that the methods' notes cite mostly used earlier builds of the programs."], "on r²SCAN": ["Aligned by the mean electrostatic potential, HSE06's valence-band top lies 0.56 eV below r²SCAN's, and its conduction-band bottom 0.91 eV above r²SCAN's, whose gap is 2.16 eV with the supercell's settings. Unless it is said below, a deep level stays put while those edges move, so its depth changes by that edge's shift.", "With r²SCAN, VASP also relaxed the states that are stable or nearly so in a larger supercell, of 117 atoms whose images lie 12.8 Å apart, and corrected them likewise. That changed their energies by +0.29 eV at +4, +0.19 eV at +3, +0.11 eV at +2, +0.10 eV at +1, +0.09 eV at 0, +0.05 eV at −1 and +0.06 eV at −2. The results include those changes, while the structures and the relaxation that follows a capture are the first cell's. Any other charge takes the change of the nearest one that was repeated, or of that one's earlier structure where the larger cell chose another. Counting from the valence-band top, and with the structures that the larger cell chose, the first cell alone gave (+4/+3) at 0.68 eV; (+3/+2) at 0.92 eV; (+2/0) at 1.24 eV; (0/−2) at 3.31 eV. Not all of that is settled.", "The level (+2/0) takes more than one electron at once (negative U), and there the charge +1 lies 0.53 eV higher.", "At a charge of 0, it has 4 O at 1.84 Å, where Ce had 8 O at 2.35 Å (of which 4 O are now 2.75 Å away). At a charge of +2, it has 5 O at 1.82 to 1.96 Å, where Ce had 8 O at 2.35 Å (of which 3 O are now 2.56 to 2.96 Å away), and lies 0.6 Å off the site, and one O atom has moved 1.3 Å towards the defect's site, and two O have formed a bond of 1.48 Å. At a charge of +3, with one unpaired electron and 77% of the atoms' spin on two O, it has 5 O at 1.80 to 2.07 Å, where Ce had 8 O at 2.35 Å (of which 3 O are now 2.59 to 2.95 Å away), and lies 0.7 Å off the site, and one O atom has moved 1.2 Å towards the defect's site, and two O have formed a bond of 1.36 Å. At a charge of +4, it has 5 O at 1.88 Å, where Ce had 8 O at 2.35 Å (of which 3 O are now 2.67 to 4.31 Å away), and lies 0.8 Å off the site, and 2 O atoms have moved 1.4 to 1.6 Å off their sites, and two O have formed a bond of 1.46 Å.", "Of that relaxation, 0.17 eV is the correction for the cell's size, mostly for the ions' polarisation beyond it. The motion and its forces are only those within the cell. By the forces that set off that motion, the phonons' mean energy is 68 meV, and so the Huang–Rhys factor is 12. That makes the band 0.55 eV wide at half its height in the cold, and 0.60 eV at 300 K. The two states' parabolas cross 1.2 eV up, which is the classical barrier to capture without light. Any error in HSE06's gap passes into these energies. Stiff modes rule the phonons' mean energy, so the Huang–Rhys factor is a lower bound. The electron is taken from its band's edge, though by this method it first traps itself in this crystal, by 0.25 eV, which would lower the zero-phonon line by as much. In our tests of an earlier version of this method in GaN, emission peaks were 0.15 to 0.9 eV too low, or 4 to 26% of its gap.", "Much of the conduction-band bottom lies on Ce, whose 4f levels r²SCAN misplaces, so the defect's levels are less sure than usual.", "At a charge of −2, but for the move of the conduction-band bottom to HSE06's, electrons are bound hardly more deeply than in the perfect crystal, if at all, and may lie on the host. So that charge isn't counted. Whether a charge more negative than 0 is stable isn't known, since that turns on an energy that this method can't give.", "These numbers aren't settled, and are only for information. With the Fermi level at the valence-band top, the formation energy came out at 5.86 eV at a charge of −1 and 8.54 eV at −2. Counted from the valence-band top, the runs put the level (0/−2) at 3.29 eV.", "O₂ is taken as no richer than at 1000 K and 1 bar, and all else is at 0 K. With the Fermi level less than 0.48 eV above the valence-band top its energy is below zero, so it would form until it had pushed the Fermi level back.", "HSE06 often makes so wide a gap too narrow, by a few tenths of an eV or, in the widest, by over 2 eV, so levels may lie further from one edge or both than is given, and one just inside the true gap may be missed. The edges' error also passes into the formation energies of charged states, and of those with a shallow or localised carrier.", "At a charge of +4, +3 or +2, some of the holes are in a bond between the host's own O atoms. In r²SCAN the lowest such bond that we found in the perfect crystal, calculated likewise, has its own level (+2/0) 0.62 eV above the valence-band top. To move two of the defect's holes into one far away would cost 0.19 eV at +4, 1.36 eV at +3 and 1.23 eV at +2. The perfect crystal wasn't tried with several such bonds, which may attract each other, so a level at which a second one forms may still be the host's.", "The chemical potentials rest on energies at 0 K in r²SCAN, by our DFT code, of the elements, the host and any competing phases, each relaxed within its symmetry and searched for lower magnetic states in small cells. Those phases were picked from lists of known and predicted crystals by earlier calculations and learned potentials' estimates, so one may have been missed. Unmeasured cells that seem to be only the host with a little of the guest weren't counted.", "The formation energy depends only on the difference between the two chemical potentials, and other pairs may give the same.", "Between the charges +4 and +3 this Ge's Bader charge changes by only 0.01 e, so the carriers that make that difference probably lie mostly on the host's atoms.", "Between the charges +3 and +2 this Ge's Bader charge changes by only 0.01 e, so the carriers that make that difference probably lie mostly on the host's atoms.", "Between the charges +2 and 0 this Ge's Bader charge changes by only 0.05 e, so the carriers that make that difference probably lie mostly on the host's atoms."], "on HSE06": ["Our DFT code then relaxed the perfect cell and eight of the defect's structures in HSE06, on the same lattice. The perfect cell's atoms hardly moved. The valence-band top is the perfect cell's highest level, moved by HSE06's step from its k-point to the true top, and the gap of 3.6 eV is HSE06's by our DFT code.", "The study in r²SCAN has these doubts. At a charge of −2, but for the move of the conduction-band bottom to HSE06's, electrons are bound hardly more deeply than in the perfect crystal, if at all, and may lie on the host. So that charge isn't counted. Whether a charge more negative than 0 is stable isn't known, since that turns on an energy that this method can't give. The hybrid started only from its structures, so a level beside a charge of −2 isn't settled here either.", "At a charge of +4, some of the holes are in a bond between the host's own O atoms. In HSE06 the lowest such bond that we found in the perfect crystal, calculated likewise, has its own level (+2/0) 0.94 eV above the valence-band top. The defect's state in HSE06 lies only 0.10 eV lower than it would with such holes in such bonds far away, so they are taken as the host's, and that method counts no charge from +4 up. Whether a charge more positive than +3 is stable isn't known.", "At each structure's end our DFT code searched for a lower electronic state, with the net spin free. The atoms were held in that search, so it can miss a state that is lower only once they have moved. For the states that count it found none more than 0.03 eV lower.", "With r²SCAN, VASP also relaxed the states that are stable or nearly so in a larger supercell, of 117 atoms whose images lie 12.8 Å apart, and corrected them likewise. That changed their energies by +0.29 eV at +4, +0.19 eV at +3, +0.11 eV at +2, +0.10 eV at +1, +0.09 eV at 0, +0.05 eV at −1 and +0.06 eV at −2. HSE06 wasn't run in that cell, and its energies at those charges are given the same changes. Any other charge takes the change of the nearest one that was repeated, or of that one's earlier structure where the larger cell chose another.", "As the Fermi level rises through the gap, the defect's charge seems to go from +4 to +3, then +2, then 0, then −2. (+4/+3) isn't settled, and came out 0.79 eV above the valence-band top and 2.84 eV below the conduction-band bottom. (+3/+2) lies 1.20 eV above the valence-band top and 2.43 eV below the conduction-band bottom. (+2/0) lies 1.46 eV above the valence-band top and 2.17 eV below the conduction-band bottom. It takes more than one electron at once (negative U), and there the charge +1 lies 0.71 eV higher. (0/−2) isn't settled, and came out 3.61 eV above the valence-band top and 0.02 eV below the conduction-band bottom. It takes more than one electron at once (negative U), and there the charge −1 lies 0.84 eV higher.", "Counting from the valence-band top, the study from r²SCAN's energies, in the same gap, has (+4/+3) at 0.59 eV; (+3/+2) at 0.84 eV; (+2/0) at 1.23 eV; (0/−2) at 3.30 eV. Not all of that study's levels are settled.", "At a charge of 0, it has 4 O at 1.82 Å, where Ce had 8 O at 2.35 Å (of which 4 O are now 2.82 Å away). At a charge of +2, it has 5 O at 1.79 to 1.96 Å, where Ce had 8 O at 2.35 Å (of which 3 O are now 2.58 to 3.04 Å away), and lies 0.6 Å off the site, and one O atom has moved 1.3 Å towards the defect's site, and two O have formed a bond of 1.44 Å. At a charge of −2, it has 4 O at 2.14 to 2.16 Å, where Ce had 8 O at 2.35 Å (of which 4 O are now 2.84 Å away), and lies 0.4 Å off the site. At a charge of +3, with one unpaired electron and 90% of the atoms' spin on two O, it has 5 O at 1.78 to 2.11 Å, where Ce had 8 O at 2.35 Å (of which 3 O are now 2.64 to 3.06 Å away), and lies 0.8 Å off the site, and one O atom has moved 1.2 Å towards the defect's site, and two O have formed a bond of 1.30 Å. At a charge of +4, it has 5 O at 1.86 Å, where Ce had 8 O at 2.35 Å (of which 3 O are now 2.67 to 4.25 Å away), and lies 0.8 Å off the site, and 2 O atoms have moved 1.5 Å off their sites, and two O have formed a bond of 1.43 Å.", "The defect's own relaxation in HSE06 gained 0.13 eV at +4, 0.22 eV at +3, 0.11 eV at +2, 0.16 eV at +1, 0.12 eV at 0, 0.06 eV at −1 and 0.06 eV at −2.", "At a charge of +3 the defect can capture an electron from the conduction-band bottom, which frees 2.43 eV. The atoms then move, by 3.3 amu^½ Å in mass-weighted distance, and give 1.20 eV to phonons, so the emission peaks at 1.23 eV. Of that relaxation, 0.16 eV is the correction for the cell's size, mostly for the ions' polarisation beyond it. The motion and its forces are only those within the cell. By the forces that set off that motion, the phonons' mean energy is 84 meV, and so the Huang–Rhys factor is 14. That makes the band 0.75 eV wide at half its height in the cold, and 0.78 eV at 300 K. The two states' parabolas cross 0.32 eV up, which is the classical barrier to capture without light. Any error in HSE06's gap passes into these energies. Stiff modes rule the phonons' mean energy, so the Huang–Rhys factor is a lower bound. This hybrid's light, as it's calculated here, wasn't checked against measurement.", "Much of the conduction-band bottom lies on Ce, whose 4f levels r²SCAN misplaces, so the defect's levels are less sure than usual. That near the conduction-band bottom, and at so high a charge, (0/−2) may not lie in the gap at all, given the error of the correction for the cell's size.", "HSE06 often makes so wide a gap too narrow, by a few tenths of an eV or, in the widest, by over 2 eV, so levels may lie further from one edge or both than is given, and one just inside the true gap may be missed.", "The search can miss holes that are trapped on separate anions, and the hybrid was given a further start for them only where its notes say so, on one choice of atoms. So a state with several holes may lie lower than any here, by some tenths of an eV or more, which would move or add levels on the valence band's side.", "At a charge of +3 or +2, some of the holes are in a bond between the host's own O atoms. In HSE06 the lowest such bond that we found in the perfect crystal, calculated likewise, has its own level (+2/0) 0.94 eV above the valence-band top. To move two of the defect's holes into one far away would cost 1.47 eV at +3 and 1.03 eV at +2."], "on DD-RSH-CAM": ["Our DFT code then relaxed the perfect cell and eight of the defect's structures in DD-RSH-CAM, on the same lattice. The perfect cell's atoms hardly moved. The valence-band top is the perfect cell's highest level, moved by DD-RSH-CAM's step from its k-point to the true top, and the gap of 5.1 eV is DD-RSH-CAM's by our DFT code. DD-RSH-CAM's share of exact exchange falls from 100% at short range to 15% at long range, which is the inverse of the crystal's electronic permittivity, and is half way between at 0.3 Å. Where a band edge is made of f levels, DD-RSH-CAM's gap can be far too wide. In our tests of CeO₂ and ThO₂, whose f shells are empty, it is 5.0 and 7.3 eV, where HSE06 gives 3.6 and 6.1.", "The study in r²SCAN has these doubts. At a charge of −2, but for the move of the conduction-band bottom to HSE06's, electrons are bound hardly more deeply than in the perfect crystal, if at all, and may lie on the host. So that charge isn't counted. Whether a charge more negative than 0 is stable isn't known, since that turns on an energy that this method can't give. The hybrid started only from its structures, so a level beside a charge of −2 isn't settled here either.", "At a charge of +4, some of the holes are in a bond between the host's own O atoms. In DD-RSH-CAM the lowest such bond that we found in the perfect crystal, calculated likewise, has its own level (+2/0) 1.36 eV above the valence-band top. The defect's state in DD-RSH-CAM lies about as low as it would with such holes in such bonds far away, so they are taken as the host's, and that method counts no charge from +4 up. Whether a charge more positive than +3 is stable isn't known.", "At each structure's end our DFT code searched for a lower electronic state, with the net spin free. The atoms were held in that search, so it can miss a state that is lower only once they have moved. For the states that count it found none more than 0.03 eV lower.", "With r²SCAN, VASP also relaxed the states that are stable or nearly so in a larger supercell, of 117 atoms whose images lie 12.8 Å apart, and corrected them likewise. That changed their energies by +0.29 eV at +4, +0.19 eV at +3, +0.11 eV at +2, +0.10 eV at +1, +0.09 eV at 0, +0.05 eV at −1 and +0.06 eV at −2. DD-RSH-CAM wasn't run in that cell, and its energies at those charges are given the same changes. Any other charge takes the change of the nearest one that was repeated, or of that one's earlier structure where the larger cell chose another.", "As the Fermi level rises through the gap, the defect's charge seems to go from +4 to +3, then +2, then 0, then −2. (+4/+3) isn't settled, and came out 1.04 eV above the valence-band top and 4.09 eV below the conduction-band bottom. (+3/+2) lies 1.67 eV above the valence-band top and 3.47 eV below the conduction-band bottom. (+2/0) lies 1.80 eV above the valence-band top and 3.33 eV below the conduction-band bottom. It takes more than one electron at once (negative U), and there the charge +1 lies 0.61 eV higher. (0/−2) isn't settled, and came out 4.20 eV above the valence-band top and 0.94 eV below the conduction-band bottom. It takes more than one electron at once (negative U), and there the charge −1 lies 0.92 eV higher.", "Counting from the valence-band top, the study from r²SCAN's energies, in HSE06's gap of 3.6 eV, has (+4/+3) at 0.59 eV; (+3/+2) at 0.84 eV; (+2/0) at 1.23 eV; (0/−2) at 3.30 eV. Not all of that study's levels are settled.", "At a charge of 0, it has 4 O at 1.80 Å, where Ce had 8 O at 2.35 Å (of which 4 O are now 2.86 Å away). At a charge of +2, it has 5 O at 1.78 to 1.96 Å, where Ce had 8 O at 2.35 Å (of which 3 O are now 2.60 to 3.09 Å away), and lies 0.7 Å off the site, and one O atom has moved 1.4 Å towards the defect's site, and two O have formed a bond of 1.44 Å. At a charge of −2, it has 4 O at 2.14 to 2.17 Å, where Ce had 8 O at 2.35 Å (of which 4 O are now 2.89 Å away), and lies 0.4 Å off the site. At a charge of +3, with one unpaired electron and 94% of the atoms' spin on two O, it has 5 O at 1.77 to 2.12 Å, where Ce had 8 O at 2.35 Å (of which 3 O are now 2.66 to 3.11 Å away), and lies 0.8 Å off the site, and one O atom has moved 1.3 Å towards the defect's site, and two O have formed a bond of 1.29 Å. At a charge of +4, it has 5 O at 1.83 to 1.87 Å, where Ce had 8 O at 2.35 Å (of which 3 O are now 2.68 to 4.17 Å away), and lies 0.8 Å off the site, and 2 O atoms have moved 1.5 Å off their sites, and two O have formed a bond of 1.43 Å.", "The defect's own relaxation in DD-RSH-CAM gained 0.27 eV at +4, 0.46 eV at +3, 0.29 eV at +2, 0.41 eV at +1, 0.36 eV at 0, 0.14 eV at −1 and 0.13 eV at −2.", "At a charge of +3 the defect can capture an electron from the conduction-band bottom, which frees 3.47 eV. The atoms then move, by 3.6 amu^½ Å in mass-weighted distance, and give 1.48 eV to phonons, so the emission peaks at 1.99 eV. Of that relaxation, 0.17 eV is the correction for the cell's size, mostly for the ions' polarisation beyond it. The motion and its forces are only those within the cell. By the forces that set off that motion, the phonons' mean energy is 93 meV. That makes the band 0.87 eV wide at half its height in the cold, and 0.90 eV at 300 K. The two states' parabolas cross 0.67 eV up, which is the classical barrier to capture without light. Any error in DD-RSH-CAM's gap passes into these energies. Stiff modes rule the phonons' mean energy, and far softer ones the atoms' motion, so that Huang–Rhys factor can't be trusted. This hybrid's light, as it's calculated here, wasn't checked against measurement.", "Much of the conduction-band bottom lies on Ce, whose 4f levels r²SCAN misplaces, so the defect's levels are less sure than usual.", "The search can miss holes that are trapped on separate anions, and the hybrid was given a further start for them only where its notes say so, on one choice of atoms. So a state with several holes may lie lower than any here, by some tenths of an eV or more, which would move or add levels on the valence band's side.", "At a charge of +3 or +2, some of the holes are in a bond between the host's own O atoms. In DD-RSH-CAM the lowest such bond that we found in the perfect crystal, calculated likewise, has its own level (+2/0) 1.36 eV above the valence-band top. To move two of the defect's holes into one far away would cost 1.36 eV at +3 and 0.88 eV at +2."]}, "run_times": ["HSE06 single point, with a search for lower states, in our DFT code, 2 runs (60 atoms): 368 to 687 s each on 8 vCPUs (AMD EPYC, Intel Xeon).", "HSE06 relaxation, with a search for lower states, in our DFT code, 9 runs (60 atoms): 157 to 7,446 s each on 8 vCPUs (AMD EPYC, Intel Xeon).", "HSE06 band edges of the host in our DFT code (3 atoms): 9 s on 16 vCPUs (AMD EPYC).", "DD-RSH-CAM single point, with a search for lower states, in our DFT code, 2 runs (60 atoms): 683 to 804 s each on 8 vCPUs (AMD EPYC, Intel Xeon).", "DD-RSH-CAM relaxation, with a search for lower states, in our DFT code, 10 runs (60 atoms): 226 to 5,192 s each on 8 vCPUs (AMD EPYC, Intel Xeon).", "DD-RSH-CAM band edges of the host in our DFT code (3 atoms): 10 s on 16 vCPUs (AMD EPYC).", "HSE06 single point of a reference in our DFT code, 2 runs (1 to 2 atoms): 20 to 25 s each on 8 vCPUs (AMD EPYC).", "r²SCAN single point, with a search for lower states, in our DFT code, 6 runs (60 atoms): 41 to 172 s each on 8 vCPUs (AMD EPYC, Intel Xeon).", "r²SCAN single point of a reference in our DFT code, 2 runs (1 to 2 atoms): 3 to 4 s each on 8 vCPUs (AMD EPYC).", "G₀W₀ of the host in our DFT code (3 atoms): 9 s on 16 vCPUs (AMD EPYC).", "G₀W₀ of a doped supercell in our DFT code (60 atoms): 170 s on 16 vCPUs (Intel Xeon)."]}